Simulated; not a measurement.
{"step": "Si• + H₂ → Si–H + H", "site": "a dangling bond on Si, backed by two O and one Si", "place": "1.4 Å into the amorphous SiO₂ from interface 1, Si(110) under SiO₂", "stack": "SiO₂ on Si(110)", "series": ["a molecule that passivates one dangling bond and frees an H atom (at H123, a dangling bond on Si, backed by two O and one Si) in a stack of SiO₂ on Si(110), by the molecule", "the step X• + H₂ → X–H + H (X is the site's own atom), at the dangling bonds in a stack of SiO₂ on Si(110)", "X• + H₂ → X–H + H (X is the site's own atom), at the dangling bond that H123 leaves in a stack of SiO₂ on Si(110), and in stacks of the same bonding, by the channel's share of Ge"], "model": "The clean cell has 231 atoms and is 10.9 × 11.5 Å in the plane. It repeats 19 Å of Si and 12 Å of amorphous SiO₂, with no vacuum. In the plane the Si has r²SCAN's lattice constant (a = 5.444 Å). The film is one small, fully bonded network of about 2.3 g/cm³, which stands in for the glass. The channel's atoms with one, two and three bonds to O number 10, 1 and 0 at interface 1, and 10, 0 and 0 at interface 2. The cell is one of 48 networks that were annealed by switching bonds under a model of springs, with six H atoms on chosen sorts of site. The learned potential PET-MAD relaxed the lowest, and r²SCAN chose among eight for a low energy, a clean gap, a small field in the channel and a usual density. The cell was aged until 47 anneals and pushes with PET-MAD proposed nothing that r²SCAN put 0.01 eV lower. r²SCAN then relaxed its atoms and its period. A real interface has many local structures, and this is only one.", "method": "Plane-wave PAW DFT in our DFT code, with waves that fade out about a cutoff of 510 eV and end at 561, the one k-point (¼, ¼, ¼) and 0.01 eV of Gaussian smearing. A model of springs sketched routes for this step, with its possible partners and the sides from which they meet. A learned potential followed those, and proposed 3 routes. The meta-GGA r²SCAN took a single point at each one's top, and relaxed the ends of each, with all atoms free in a fixed lattice. It ran a climbing-image nudged elastic band of five inner images on 3 of them, and the one with about the lowest top is given, with a preference for the named bonds and for low ends. The screened hybrid HSE06 then relaxed that route's ends and band again. The values in the double range-separated hybrid HISS and the long-range corrected hybrid LC-ωPBE are single points on HSE06's structures. The values in r²SCAN+rVV10 and the GGA RPBE are single points on r²SCAN's structures. The periodic images of each stage's fitted dipole are removed by this study's own model of layered dielectrics. Every functional's start, top and end were solved with a search for lower electronic states. This is one step at one site of one model, and another mechanism can be lower. The energies have no vibrations, tunnelling or temperature.", "known_errors": "Against 10 measured activation energies of H₂'s reaction with dangling bonds and of the H's loss, with zero-point terms, HSE06 was 0.35 eV off on average (16% of their size). That missed our marks, but beat predicting no change between like cases. The others' mean misses were: HISS 0.36 eV (17%), r²SCAN 0.39 eV (18%). At the Si and Ge of a channel, its barriers counted from H₂ in the gas were on average 0.33 eV too low (21%), and its energies to free an H atom 0.48 eV too high (18%). Some of the measured barriers count from H₂ dissolved in the oxide, which could move that first error by 0.1 eV (6%) either way. Those are all in Si, SiGe, SiC or SiO₂, and no other material's, passivant's or step's energy was checked. In 162 cases drawn at random, a wider search from another seed found a top over 0.1 eV lower in r²SCAN for 11, by up to 1.05 eV (65% of its barrier). In 124 cases, VASP's r²SCAN barrier on the same structures differed by 0.01 eV on average (0.9%). A site alone was relaxed once from the clean stack's structure, with no search for lower forms. ", "notes": ["In HSE06 and r²SCAN the H that is given off ends bonded to Si113, and not as a free atom."], "conventions": "The reaction energy is the end's less the start's. Each is this route's own local minimum, with the reactants or the products side by side, and their lowest form can lie well under it. Atoms keep their numbers in the clean stack, but for added ones and the site's own H, which follow those, and z runs across the layers. Each near atom is given in one periodic image, so a bond may cross the cell's edge. An IAO charge is an atom's charge in our DFT code's intrinsic atomic orbitals.", "bonds_in_HSE06": {"broken": ["H232–H233"], "formed": ["Si113–H233", "Si122–H232"]}, "barrier_eV": {"HSE06": 0.84, "HISS": 0.81, "LC-ωPBE": 0.78, "r²SCAN": 0.82, "r²SCAN+rVV10": 0.83, "RPBE": 1.02}, "reverse_barrier_eV": {"HSE06": 0.82, "HISS": 0.74, "LC-ωPBE": 0.65, "r²SCAN": 0.78, "r²SCAN+rVV10": 0.76, "RPBE": 0.94}, "reaction_energy_eV": {"HSE06": 0.02, "HISS": 0.07, "LC-ωPBE": 0.13, "r²SCAN": 0.04, "r²SCAN+rVV10": 0.06, "RPBE": 0.08}, "eV over the neutral dangling bond alone and H₂ in the gas": {"start": {"HSE06": 0.16, "HISS": 0.13, "LC-ωPBE": 0.17, "r²SCAN": 0.09, "r²SCAN+rVV10": -0.01, "RPBE": 0.38}, "top": {"HSE06": 1.0, "HISS": 0.93, "LC-ωPBE": 0.95, "r²SCAN": 0.91, "r²SCAN+rVV10": 0.82, "RPBE": 1.4}, "end": {"HSE06": 0.18, "HISS": 0.19, "LC-ωPBE": 0.3, "r²SCAN": 0.13, "r²SCAN+rVV10": 0.06, "RPBE": 0.46}}, "eV over the neutral passivated site alone and a free H atom": {"start": {"HSE06": -0.56, "HISS": -0.5, "LC-ωPBE": -0.45, "r²SCAN": -0.75, "r²SCAN+rVV10": -0.82, "RPBE": -0.6}, "top": {"HSE06": 0.28, "HISS": 0.3, "LC-ωPBE": 0.33, "r²SCAN": 0.08, "r²SCAN+rVV10": 0.01, "RPBE": 0.42}, "end": {"HSE06": -0.54, "HISS": -0.44, "LC-ωPBE": -0.32, "r²SCAN": -0.71, "r²SCAN+rVV10": -0.75, "RPBE": -0.51}}, "reaction_energy_between_the_separated_parts_eV": {"HSE06": 0.72, "HISS": 0.63, "LC-ωPBE": 0.62, "r²SCAN": 0.84, "r²SCAN+rVV10": 0.81, "RPBE": 0.98}, "agreement_of_the_functionals": {"spread_of_the_barrier": "0.24 eV, or 29% of HSE06's barrier", "all_give_the_reaction_energy_one_sign": true}, "paths": {"HSE06": {"distance_along_it_angstrom": [0.0, 0.23, 2.7, 4.38, 5.89, 6.99, 9.07], "uncorrected_energy_eV": [0.0, 0.0, 0.27, 0.39, 0.29, 0.84, 0.02], "lengths_angstrom": {"Si113–H233": [5.24, 5.18, 4.26, 3.79, 3.23, 3.16, 1.63], "Si122–H232": [3.49, 3.36, 2.25, 2.21, 2.4, 1.51, 1.47], "H232–H233": [0.74, 0.74, 0.75, 0.76, 0.75, 1.38, 2.86]}}, "r²SCAN": {"distance_along_it_angstrom": [0.0, 1.64, 3.13, 5.17, 6.09, 7.26, 8.2], "uncorrected_energy_eV": [0.0, 0.15, 0.32, 0.37, 0.82, 0.52, 0.04], "lengths_angstrom": {"Si113–H233": [5.23, 4.59, 4.17, 3.51, 3.15, 2.05, 1.63], "Si122–H232": [3.49, 2.55, 2.2, 2.2, 1.51, 1.47, 1.47], "H232–H233": [0.74, 0.74, 0.76, 0.76, 1.44, 2.17, 2.83]}}}, "hydrogen's_vibrations_in_r²SCAN": {"moving_atoms_with_all_others_held": ["H232", "H233"], "harmonic_modes_per_cm": {"start": [225, 276, 319, 354, 444, 4428], "top": ["278i", 423, 486, 634, 844, 1913], "end": [429, 540, 742, 832, 1407, 2239], "H₂ in the gas": [4437]}, "zero_point_energy_to_add_eV": {"barrier": {"H": -0.108, "D": -0.077}, "top_over_H₂_in_the_gas": {"H": -0.01, "D": -0.01}, "reverse_barrier": {"H": -0.117, "D": -0.083}, "reaction_energy": {"H": 0.009, "D": 0.006}}}, "rates": {"about": "Estimates as (kT/h) exp(−barrier/kT), with any zero-point term above, and with no entropy or tunnelling. They are for atoms that already lie as at that end, so the supply of a reactant isn't in them. A barrier under 0.15 eV has none, nor has a path with no top between its ends, or an end that is held or that lies over a dip. The isotope ratio is from the harmonic partition functions of the modes above. An error of 0.1 eV is a factor of 18 at 125 °C, and of 6 at 400 °C.", "forward at 125 °C": {"log10_per_second": {"HSE06": 3.7, "HISS": 4.0, "LC-ωPBE": 4.4, "r²SCAN": 3.9, "r²SCAN+rVV10": 3.8, "RPBE": 1.4}, "spread_in_decades": 3.0, "rate_over_that_with_D_for_every_moving_H": 4.2}, "forward at 400 °C": {"log10_per_second": {"HSE06": 7.7, "HISS": 7.9, "LC-ωPBE": 8.1, "r²SCAN": 7.8, "r²SCAN+rVV10": 7.7, "RPBE": 6.3}, "spread_in_decades": 1.8, "rate_over_that_with_D_for_every_moving_H": 2.7}, "reverse at 125 °C": {"log10_per_second": {"HSE06": 4.0, "HISS": 5.0, "LC-ωPBE": 6.2, "r²SCAN": 4.5, "r²SCAN+rVV10": 4.8, "RPBE": 2.5}, "spread_in_decades": 3.7, "rate_over_that_with_D_for_every_moving_H": 2.7}, "reverse at 400 °C": {"log10_per_second": {"HSE06": 7.9, "HISS": 8.5, "LC-ωPBE": 9.2, "r²SCAN": 8.2, "r²SCAN+rVV10": 8.3, "RPBE": 7.0}, "spread_in_decades": 2.2, "rate_over_that_with_D_for_every_moving_H": 1.9}}, "electrons_in_HSE06": {"gap of Si, eV": 1.13, "start": {"iao_charges": {"H232": -0.02, "H233": 0.02, "Si122": 1.03}, "hirshfeld_spins": {"Si122": 0.56, "Si113": 0.13}, "localised orbitals over the valence edge of Si": [{"eV": 0.03, "spin": "up", "filling": 1.0, "largest_shares": {"Si122": 0.42, "Si113": 0.16}}]}, "top": {"iao_charges": {"H232": -0.14, "H233": -0.03, "Si122": 1.21}, "hirshfeld_spins": {"H233": 0.56, "Si122": 0.12}, "localised orbitals over the valence edge of Si": [{"eV": -0.73, "spin": "up", "filling": 1.0, "largest_shares": {"H233": 0.11, "Si113": 0.06, "H232": 0.06, "Si122": 0.04}}]}, "end": {"iao_charges": {"H232": -0.15, "H233": -0.07, "Si122": 1.22}, "hirshfeld_spins": {"H233": 0.15, "Si105": 0.13, "Si117": 0.13, "Si113": 0.13}, "localised orbitals over the valence edge of Si": [{"eV": 0.39, "spin": "up", "filling": 1.0, "largest_shares": {"H233": 0.15, "Si105": 0.12, "Si113": 0.11, "Si117": 0.1}}, {"eV": 1.32, "spin": "down", "filling": 0.0, "largest_shares": {"H233": 0.14, "Si105": 0.1, "Si117": 0.09, "Si113": 0.08}}]}}, "ends_in_HSE06": {"start": [{"atom": "H232", "bonds_angstrom": {"H233": 0.742}}, {"atom": "H233", "bonds_angstrom": {"H232": 0.742}}, {"atom": "Si122", "bonds_angstrom": {"O228": 1.621, "O189": 1.629, "Si113": 2.343}, "bond_angles_degrees": [110.8, 111.5, 114.5]}], "end": [{"atom": "H232", "bonds_angstrom": {"Si122": 1.47}}, {"atom": "H233", "bonds_angstrom": {"Si113": 1.634}}, {"atom": "Si122", "bonds_angstrom": {"H232": 1.47, "O228": 1.618, "O189": 1.627, "Si113": 2.343}, "bond_angles_degrees": [106.7, 107.4, 107.8, 109.2, 112.4, 113.0]}]}, "near_atoms_in_HSE06_angstrom": {"start": {"H233": [1.82, 2.67, 2.3], "H232": [1.51, 2.96, 1.69], "O175": [-1.61, -0.57, 1.78], "O193": [-0.03, 2.34, -0.96], "O205": [0.02, -2.28, -1.21], "O176": [-2.5, -0.1, -0.72], "Si122": [2.64, 0.14, -0.03], "O207": [-1.9, 1.93, 0.78], "O202": [0.61, -1.6, 2.44], "Si130": [-0.48, -0.51, 2.96], "Si113": [2.1, 0.18, -2.31], "Si117": [0.94, -1.85, -2.52], "Si155": [-1.15, 3.08, -0.07], "O163": [-0.17, 1.08, 3.14], "Si118": [0.85, 2.19, -2.35], "O189": [3.39, -1.22, 0.46], "O228": [3.49, 1.45, 0.4], "O177": [-0.53, 4.15, 0.97], "Si108": [-1.86, 0.2, -4.12], "Si106": [-0.48, -1.73, -4.34], "Si107": [-0.48, 2.12, -4.27], "Si157": [4.23, -2.48, -0.11], "O194": [-1.54, 3.39, 3.25], "Si154": [4.12, 2.89, 0.02], "O197": [3.18, 3.81, -0.92], "Si132": [-0.89, 4.62, 2.47], "H129": [2.71, 1.38, 4.47], "O128": [3.11, 2.25, 4.36], "O222": [4.3, 3.69, 1.41], "O190": [0.43, 5.09, 3.24], "O191": [3.0, 5.45, 3.08], "Si156": [4.38, 4.74, 2.62]}, "top, those over 0.1 Å from the start": {"H233": [0.0, 0.0, 0.0], "H232": [1.28, 0.14, 0.51], "H129": [2.69, 1.43, 4.36]}, "end, those over 0.1 Å from the start": {"H233": [0.4, 0.02, -1.99], "H232": [1.28, 0.19, 0.73], "Si113": [1.99, 0.19, -2.29], "O228": [3.37, 1.49, 0.35], "H129": [2.73, 1.41, 4.33]}}, "other_routes_in_r²SCAN": ["Its top lies 0.03 eV under the given one's, and in it Si122–H232 doesn't change as named.", "Its top lies 0.03 eV over the given one's."], "run_times": ["r²SCAN relaxation in our DFT code (231 atoms): 48 s on 16 vCPUs (AMD EPYC).", "r²SCAN single point with a search for lower states in our DFT code, 5 runs (230 to 232 atoms): 91 to 334 s each on 16 vCPUs (AMD EPYC, Intel Xeon).", "sketches of the reaction's routes from a model of springs: 5 s on 2 vCPUs (AMD EPYC).", "searches for saddles and their ends with a learned potential, and not DFT (232 atoms): 70 s on one shared H100.", "r²SCAN single point in our DFT code, 3 runs (232 atoms): 53 to 105 s each on 16 vCPUs (AMD EPYC, Intel Xeon).", "r²SCAN relaxation of a reaction's end in our DFT code, 7 runs (230 to 232 atoms): 100 to 361 s each on 16 vCPUs (AMD EPYC, Intel Xeon).", "r²SCAN elastic band in our DFT code, 3 runs (232 atoms): 1,596 to 4,569 s each on 16 vCPUs (AMD EPYC, Intel Xeon).", "HSE06 relaxation in our DFT code (231 atoms): 241 s on 16 vCPUs (AMD EPYC).", "HSE06 single point with a search for lower states in our DFT code (231 atoms): 36 s on one H100.", "HSE06 relaxation of a reaction's end in our DFT code, 3 runs (230 to 232 atoms): 15 to 20 s each on one H200.", "HSE06 elastic band in our DFT code (232 atoms): 192 s on one H200.", "HSE06 single point with a search for lower states in our DFT code, 4 runs (230 to 232 atoms): 29 to 38 s each on one H200.", "HISS single point with a search for lower states in our DFT code, 4 runs (230 to 232 atoms): 41 to 56 s each on one H200.", "HISS single point with a search for lower states in our DFT code (231 atoms): 59 s on one H100.", "RPBE single point with a search for lower states in our DFT code, 5 runs (230 to 232 atoms): 56 to 152 s each on 16 vCPUs (AMD EPYC, Intel Xeon).", "r²SCAN+rVV10 single point with a search for lower states in our DFT code, 5 runs (230 to 232 atoms): 77 to 331 s each on 16 vCPUs (AMD EPYC, Intel Xeon).", "LC-ωPBE single point with a search for lower states in our DFT code, 4 runs (230 to 232 atoms): 61 to 95 s each on one H200.", "LC-ωPBE single point with a search for lower states in our DFT code (231 atoms): 69 s on one H100.", "r²SCAN displacements of hydrogen in our DFT code, 3 runs (232 atoms): 447 to 760 s each on 16 vCPUs (AMD EPYC, Intel Xeon)."]}